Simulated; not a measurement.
{"formula": "C15H16N2O2", "space_group": "P-1", "property": "relaxed structure and formation energy", "method": {"name": "r²SCAN+rVV10", "program": "dft", "known_error": "On molecular and organic crystals with hydrogen in our tests, none with a Hubbard U, it put 14 formation energies 0.1 eV per atom below their measured enthalpies, and made volumes 5% too small, on average. Its competing phases and elements may have used any of our builds. Put on one zero, their energies agreed within 0.13 meV per atom in nine of ten, but about one magnetic run in fifty ended in another state."}, "notes": ["The hull is built from a list of measured and predicted phases of these elements, in the same method. Most of those were relaxed by a learned potential and then loosely by DFT, which in a few left the potential's cell as it was.", "The formation energy leaves out zero-point energy, which matters with so much hydrogen, and in our tests those of compounds rich in N–H bonds lay 0.06 to 0.19 eV per atom below their measured enthalpies.", "The cohesive energy is relative to free atoms, and not to free molecules.", "An organic compound can lie far above the hull and still keep, since its bonds change only over high barriers.", "The groups are judged by their atoms' distances, and leave out bonds to metals.", "A label such as C1 counts that element's sites, in the structure's order.", "The formation energy is relative to graphite, H₂ molecules, O₂ molecules and N₂ molecules.", "Our list of phases has no other structure of this formula, so none was compared.", "In a crystal of molecules, the gap in r²SCAN+rVV10 was typically 35 to 45% narrower than by G₀W₀ in our tests."], "values": {"formation_energy_eV_per_atom": -0.157, "energy_above_hull_meV_per_atom": 168, "cohesive_energy_eV_per_atom": 4.97, "band_gap_eV": 3.14, "gap_is_direct": true, "least_direct_gap_eV": 3.14, "density_g_per_cm3": 1.33, "volume_Å3_per_atom": 9.11, "magnetic_order": "none", "covalent_groups_of_non_metals_per_formula_unit": {"C5H7N2": 1, "C10H9O2": 1}, "dimensions_of_bonding": 0, "is_polar": false, "nearest_neighbours_Å": {"H–N": 1.02, "C–H": 1.08, "C–O": 1.26, "C–N": 1.33, "C–C": 1.37}, "neighbours": {"C1": "1 H at 1.08 Å, 1 N at 1.35 Å and 1 C at 1.37 Å (N–C–C 121°)", "C2, C3, C4, C5, C6, C9, C10 and C15": "1 H at 1.08 to 1.09 Å and 2 C at 1.37 to 1.41 Å (C–C–C 118 to 121°)", "C7": "2 N at 1.33 and 1.36 Å and 1 C at 1.41 Å", "C8 and C12": "2 H at 1.08 Å (116° apart) and 2 C at 1.49 to 1.52 Å (C–C–C 60 to 61°)", "C11": "2 O at 1.26 and 1.27 Å (124° apart) and 1 C at 1.51 Å", "C13": "4 C (1 at 1.49, 1 at 1.51 and 2 at 1.52 Å)", "C14": "3 C (2 at 1.40 and 1 at 1.49 Å)", "H1, H2, H3, H4, H5, H6, H8, H9, H10, H11, H12, H15 and H16": "1 C at 1.08 to 1.09 Å", "H7 and H13": "1 N at 1.03 to 1.07 Å, facing 1 O at 1.58 to 1.74 Å (N–H···O 175 to 177°)", "H14": "1 N at 1.02 Å, facing 1 O at 1.82 Å (N–H···O 163°)", "O1 and O2": "1 C at 1.26 to 1.27 Å", "N1": "1 H at 1.07 Å and 2 C at 1.35 and 1.36 Å (C–N–C 122°)", "N2": "2 H at 1.02 and 1.03 Å (120° apart) and 1 C at 1.33 Å"}, "lowest_mixture_of_other_formulas": [{"formula": "NH3·H2O", "space_group": "Pbca", "share_of_atoms": 0.4, "formation_energy_eV_per_atom": -0.675}, {"formula": "C", "share_of_atoms": 0.386}, {"formula": "CH4", "space_group": "I-43m", "share_of_atoms": 0.214, "formation_energy_eV_per_atom": -0.258, "structure_is_from": "the Materials Project"}], "energy_above_that_mixture_meV_per_atom": 168}, "structure": {"cell": {"a": 8.503, "b": 8.923, "c": 9.106, "alpha": 75.14, "beta": 87.86, "gamma": 72.88}, "sites": [["C", "2i", -0.0002, 0.3842, 0.2702], ["C", "2i", 0.0116, 0.2534, 0.0714], ["C", "2i", 0.0678, 0.7004, 0.8017], ["C", "2i", 0.1458, 0.2103, 0.6604], ["C", "2i", 0.1548, 0.2879, 0.0249], ["C", "2i", 0.1657, 0.0648, 0.7705], ["C", "2i", 0.2215, 0.3742, 0.1032], ["C", "2i", 0.2814, 0.8731, 0.4576], ["C", "2i", 0.2817, 0.2637, 0.613], ["C", "2i", 0.3216, 0.9741, 0.8349], ["C", "2i", 0.3616, 0.6693, 0.2941], ["C", "2i", 0.3971, 0.7211, 0.5517], ["C", "2i", 0.4164, 0.7689, 0.3813], ["C", "2i", 0.4392, 0.1726, 0.6744], ["C", "2i", 0.4573, 0.0283, 0.7867], ["H", "2i", 0.0421, 0.808, 0.9925], ["H", "2i", 0.0551, 0.5716, 0.6341], ["H", "2i", 0.023, 0.2808, 0.6139], ["H", "2i", 0.0587, 0.0241, 0.8054], ["H", "2i", 0.1797, 0.7287, 0.7623], ["H", "2i", 0.1564, 0.8742, 0.4372], ["H", "2i", 0.1849, 0.4965, 0.2732], ["H", "2i", 0.2176, 0.2543, 0.9273], ["H", "2i", 0.268, 0.377, 0.5272], ["H", "2i", 0.2971, 0.9872, 0.4649], ["H", "2i", 0.3385, 0.8619, 0.9231], ["H", "2i", 0.3535, 0.6163, 0.5947], ["H", "2i", 0.391, 0.4945, 0.1115], ["H", "2i", 0.417, 0.383, 0.9717], ["H", "2i", 0.4209, 0.042, 0.1635], ["H", "2i", 0.49, 0.733, 0.6225], ["O", "2i", 0.2436, 0.6144, 0.346], ["O", "2i", 0.4354, 0.6454, 0.1759], ["N", "2i", 0.1399, 0.4205, 0.2226], ["N", "2i", 0.3597, 0.4122, 0.0651]], "relaxed_in": "r²SCAN+rVV10", "before_relaxation": {"source": "a measured one from the Crystallography Open Database", "space_group": "P-1", "cell": {"a": 8.615, "b": 9.055, "c": 9.235, "alpha": 75.56, "beta": 87.72, "gamma": 72.79}, "sites": [["C", "2i", 0.0079, 0.3854, 0.2692], ["C", "2i", 0.0211, 0.2507, 0.0765], ["C", "2i", 0.0565, 0.7021, 0.7977], ["C", "2i", 0.1554, 0.2076, 0.6614], ["C", "2i", 0.1587, 0.2887, 0.0267], ["C", "2i", 0.1764, 0.0651, 0.7692], ["C", "2i", 0.2227, 0.3791, 0.1002], ["C", "2i", 0.2773, 0.8713, 0.4533], ["C", "2i", 0.2891, 0.2616, 0.6149], ["C", "2i", 0.3297, 0.9778, 0.8318], ["C", "2i", 0.3603, 0.6685, 0.2923], ["C", "2i", 0.3904, 0.7225, 0.5471], ["C", "2i", 0.4128, 0.7676, 0.3794], ["C", "2i", 0.4444, 0.1744, 0.6751], ["C", "2i", 0.463, 0.0326, 0.7845], ["H", "2i", 0.0231, 0.8082, 0.9737], ["H", "2i", 0.0431, 0.581, 0.6466], ["H", "2i", 0.0501, 0.2682, 0.6194], ["H", "2i", 0.0855, 0.0275, 0.8001], ["H", "2i", 0.1509, 0.7306, 0.761], ["H", "2i", 0.1645, 0.8716, 0.4359], ["H", "2i", 0.185, 0.496, 0.262], ["H", "2i", 0.2114, 0.2548, 0.9432], ["H", "2i", 0.2741, 0.3592, 0.5411], ["H", "2i", 0.2883, 0.9746, 0.4617], ["H", "2i", 0.344, 0.881, 0.9066], ["H", "2i", 0.3474, 0.631, 0.5878], ["H", "2i", 0.389, 0.492, 0.1], ["H", "2i", 0.407, 0.393, 0.975], ["H", "2i", 0.432, 0.0277, 0.1725], ["H", "2i", 0.4712, 0.734, 0.6135], ["O", "2i", 0.2421, 0.6158, 0.3415], ["O", "2i", 0.4352, 0.6438, 0.1774], ["N", "2i", 0.1438, 0.4257, 0.2182], ["N", "2i", 0.3561, 0.4203, 0.0574]]}}, "measured": ["Measured at 110 K: a = 8.615 Å, b = 9.055 Å, c = 9.235 Å, α = 75.56°, β = 87.72° and γ = 72.79° (He et al., Acta Crystallographica E, 2010; COD 2228489). The relaxed volume is 4.2% smaller. In the measured cell, the relaxed fractional coordinates put every atom but H within 0.11 Å of its measured place, and every H within 0.25 Å. A measured place of H is often rough, above all where it was found with X-rays, which hardly see H and put it too near the atom that it is bonded to."], "notes_on_the_results": {"notes": ["DFT reaches this structure both by itself and after a learned potential has taken the relaxation's first steps. No distortion of lower symmetry was looked for, except any that an order of spins or orbitals brings, so the crystal may be unstable against one.", "The strongest bonds, judged by their lengths, form separate C₁₀H₉O₂ and C₅H₇N₂ groups, and the shortest contact between those is H–O at 1.58 Å. Between atoms other than H it is O–N at 2.65 Å.", "No moments survive from a start with parallel spins.", "The band gap is direct, at the zone-boundary point k = (0.5, 0, −0.5). Here k is in the reciprocal axes of the conventional cell."]}, "run_times": {"relaxation_and_ground_state": ["The learned potential PET-MAD, first guess at the structure, which DFT may not use (70 atoms): 40 s on 4 vCPUs (Intel Xeon).", "r²SCAN+rVV10 single point, 2 runs (70 atoms, 18 k-points, spin-polarised): 14 s each on 16 vCPUs (AMD EPYC).", "r²SCAN+rVV10 relaxation, 4 runs (70 atoms): from 8 s (18 k-points, 2 steps) to 55 s (18 k-points, 17 steps) on 16 vCPUs (AMD EPYC), summing to 2.0 min.", "r²SCAN+rVV10 single point with band energies, 2 runs (70 atoms, 18 k-points): 16 s (bands at 33 k-points) and 18 s (bands at 78 k-points) on 16 vCPUs (AMD EPYC).", "Together these used 51 vCPU-minutes."]}}